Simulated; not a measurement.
{"formula": "CH5N5O", "space_group": "Fdd2", "property": "relaxed structure and formation energy", "method": {"name": "r²SCAN+rVV10", "program": "dft", "known_error": "On molecular and organic crystals with hydrogen in our tests, none with a Hubbard U, it put 14 formation energies 0.1 eV per atom below their measured enthalpies, and made volumes 5% too small, on average. Its competing phases and elements may have used any of our builds. Put on one zero, their energies agreed within 0.13 meV per atom in nine of ten, but about one magnetic run in fifty ended in another state."}, "notes": ["A learned potential took the relaxation's first steps, and DFT finished it. No distortion of lower symmetry was looked for, except any that an order of spins or orbitals brings, so the crystal may be unstable against one.", "The hull is built from a list of measured and predicted phases of these elements, in the same method. Most of those were relaxed by a learned potential and then loosely by DFT, which in a few left the potential's cell as it was.", "The formation energy leaves out zero-point energy, which matters with so much hydrogen, and in our tests those of compounds rich in N–H bonds lay 0.06 to 0.19 eV per atom below their measured enthalpies.", "The cohesive energy is relative to free atoms, and not to free molecules.", "An organic compound can lie far above the hull and still keep, since its bonds change only over high barriers.", "The groups are judged by their atoms' distances, and leave out bonds to metals.", "A label such as H1 counts that element's sites, in the structure's order.", "The formation energy is relative to graphite, H₂ molecules, O₂ molecules and N₂ molecules.", "Our list of phases has no other structure of this formula, so none was compared.", "In a crystal of molecules, the gap in r²SCAN+rVV10 was typically 35 to 45% narrower than by G₀W₀ in our tests."], "structure": {"cell": {"a": 16.213, "b": 27.163, "c": 3.765}, "sites": [["C", "16b", 0.0151, 0.1425, 0], ["H", "16b", 0.0692, 0.2741, 0.5726], ["H", "16b", 0.0847, 0.2235, 0.8171], ["H", "16b", 0.0947, 0.0206, 0.5686], ["H", "16b", 0.1034, 0.4832, 0.714], ["H", "16b", 0.0962, 0.3801, 0.7783], ["O", "16b", 0.0199, 0.188, 0.0617], ["N", "16b", 0.0305, 0.4341, 0.5035], ["N", "16b", 0.037, 0.0679, 0.8221], ["N", "16b", 0.0455, 0.3882, 0.6179], ["N", "16b", 0.0674, 0.1138, 0.81], ["N", "16b", 0.1144, 0.2503, 0.6643]], "relaxed_in": "r²SCAN+rVV10", "before_relaxation": {"source": "a calculated one from the Materials Cloud three-dimensional crystals database, as copied in the data set Massive Atomic Diversity", "space_group": "Fdd2", "cell": {"a": 14.99, "b": 27.702, "c": 4.227}, "sites": [["C", "16b", 0.0039, 0.143, 0], ["H", "16b", 0.0782, 0.2758, 0.6367], ["H", "16b", 0.0814, 0.2248, 0.863], ["H", "16b", 0.0889, 0.0202, 0.6589], ["H", "16b", 0.0891, 0.4827, 0.8313], ["H", "16b", 0.105, 0.3783, 0.8223], ["O", "16b", 0.0037, 0.1886, 0.0097], ["N", "16b", 0.0319, 0.433, 0.592], ["N", "16b", 0.0343, 0.0682, 0.8958], ["N", "16b", 0.0522, 0.3871, 0.6614], ["N", "16b", 0.0588, 0.1136, 0.8313], ["N", "16b", 0.1216, 0.2509, 0.7471]]}}, "values": {"formation_energy_eV_per_atom": -0.279, "energy_above_hull_meV_per_atom": 155, "cohesive_energy_eV_per_atom": 4.13, "band_gap_eV": 4.1, "gap_is_direct": true, "least_direct_gap_eV": 4.1, "density_g_per_cm3": 1.65, "volume_Å3_per_atom": 8.64, "magnetic_order": "none", "covalent_groups_of_non_metals_per_formula_unit": {"CHN4O": 1, "NH4": 1}, "dimensions_of_bonding": 0, "is_polar": true, "nearest_neighbours_Å": {"H–N": 1.03, "C–O": 1.26, "N–N": 1.29}, "neighbours": {"C": "1 O at 1.26 Å and 2 N at 1.36 Å", "H1": "1 N at 1.04 Å, facing 1 O at 1.77 Å (N–H···O 161°)", "H2": "1 N at 1.05 Å, facing 1 O at 1.70 Å (N–H···O 168°)", "H3, H4 and H5": "1 N at 1.03 to 1.04 Å, facing 1 N at 1.81 to 1.95 Å (N–H···N 156 to 178°)", "O": "1 C at 1.26 Å", "N1 and N2": "2 N at 1.29 to 1.34 Å (107 to 112° apart)", "N3": "1 H at 1.04 Å, 1 N at 1.34 Å and 1 C at 1.36 Å (N–N–C 109°)", "N4": "1 N at 1.34 Å and 1 C at 1.36 Å (N–N–C 107°)", "N5": "4 H (1 at 1.03, 2 at 1.04 and 1 at 1.05 Å)"}, "lowest_mixture_of_other_formulas": [{"formula": "NH4CH2O2N", "space_group": "Ibam", "share_of_atoms": 0.458, "formation_energy_eV_per_atom": -0.731, "structure_is_from": "the Materials Project"}, {"formula": "N2", "space_group": "P4_2/mnm", "share_of_atoms": 0.222, "formation_energy_eV_per_atom": -0.047, "structure_is_from": "the Materials Project"}, {"formula": "C3H6N6", "space_group": "P2_1/c", "share_of_atoms": 0.208, "formation_energy_eV_per_atom": -0.23}, {"formula": "NH3", "space_group": "P2_13", "share_of_atoms": 0.111, "formation_energy_eV_per_atom": -0.365, "structure_is_from": "the Materials Project"}], "energy_above_that_mixture_meV_per_atom": 155}, "notes_on_the_results": {"notes": ["The strongest bonds, judged by their lengths, form separate CHON₄ and NH₄ groups, and the shortest contact between those is H–O at 1.70 Å. Between atoms other than H it is O–N at 2.73 Å.", "No moments survive from a start with parallel spins.", "The band gap is direct, at Γ."]}, "run_times": {"relaxation_and_ground_state": ["The learned potential PET-MAD, first guess at the structure, which DFT may not use (48 atoms): 26 s on 4 vCPUs (AMD EPYC).", "r²SCAN+rVV10 single point (48 atoms, 36 k-points, spin-polarised): 22 s on 16 vCPUs (AMD EPYC).", "r²SCAN+rVV10 relaxation, 3 runs (48 atoms): from 13 s (36 k-points, 2 steps) to 45 s (36 k-points, 16 steps) on 16 vCPUs, summing to 82 s.", "r²SCAN+rVV10 single point with band energies, 2 runs (48 atoms, 36 k-points): 7 s (bands at 4 k-points) and 20 s (bands at 72 k-points) on 16 vCPUs (AMD EPYC).", "Together these used 37 vCPU-minutes."]}}